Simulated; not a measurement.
{"material": "amorphous La₆₆Hf₂₂Ti₁₂ oxide", "family": "amorphous high-κ oxides", "design": {"base": "La", "second": "Ti", "second_percent": 12, "third": "Hf", "third_percent": 22, "fourth": null, "fourth_percent": 0, "nitrogen": 0}, "nominal_atomic_percent": {"Hf": 8.24, "La": 24.72, "O": 62.55, "Ti": 4.49}, "method": "One cell of this glass, which learned potentials quenched from the melt and DFT then relaxed. One cell's values scatter about the glass's. Springs kept the hot anions from pairing. So fast a quench leaves more disorder than a real glass has, and the composition may really crystallise or unmix. VASP then calculated the cells in r²SCAN+rVV10 at one k-point, without spin. A cell counts as relaxed if no force is over 0.15 eV/Å. A learned potential proposes how the ions follow a strain or a field, and directions in which it slides are pinned. That can leave one cell's modulus a fifth too high. The moduli are Voigt's averages, an upper bound. Neighbours are counted within 1.32 times the cation's usual distance to its three nearest anions, and their means are over the cations. The mean bond length averages each kind of bond's median. The formation energy is from the elements' crystals and molecules, whose runs had their own cutoff and k-meshes, with no correction. The electrons' responses are plain r²SCAN's. The spectrum is of independent electrons on a finer mesh, with the empty bands raised by HSE06's shift. Tauc's line is fitted where α is 30,000 to 200,000 per cm, and no gap is given where it ends well below the cells' lowest transitions. The index is at 633 nm, from ε∞ in a finite field, with that spectrum's dispersion.", "check_against_measurements": {"summary": "Against measurements on dense films and bulk glasses of oxides and oxynitrides, this method's mean error, and its root-mean-square error in a change, were: density 1% low and 5% (45 cases); Young's modulus 18% low and 21% (29 cases); index 1% high and 3% (34 cases); dielectric constant κ 3% low and 37% (76 cases); Tauc gap 13% low and 23% (31 cases, and 1 with no value). Over amorphous materials of all sorts, they were 1% high and 2% for 50 bond lengths, and 1% high and 13% for 53 coordination numbers. No formation energy or thermal conductivity was compared.", "properties": {"density": {"bar": "met", "least_change_taken_as_resolved": "12%"}, "Young's modulus": {"bar": "missed, with an error in a change of 21% (23% among films), against a bar of 11% and 64% for predicting no change", "least_change_taken_as_resolved": "26%"}, "refractive index": {"bar": "missed, with an error in a change of 4.1% among films, against a bar of 3.5% and 19% for predicting no change", "least_change_taken_as_resolved": "7%"}, "dielectric constant κ": {"bar": "missed, with an error in a change of 37% (45% among films), against a bar of 15% and 90% for predicting no change", "least_change_taken_as_resolved": "57%"}, "Tauc gap": {"bar": "missed, with an error in a change of 23%, against a bar of 9% and 39% for predicting no change", "least_change_taken_as_resolved": "26%"}, "mean bond length": {"bar": "missed, with an error in a change of 2.7% among films, against a bar of 2% and 22% for predicting no change", "least_change_taken_as_resolved": "4%"}, "mean coordination number": {"bar": "missed, with an error in a change of 13% (15% among films), against a bar of 10% and 69% for predicting no change", "least_change_taken_as_resolved": "17%"}}}, "known_limit": "In the comparison with measurements, five of nine films with much La or Zr had a calculated κ of 1.6 to 1.8 times the measured one, though two of LaLuO₃ had a third too little. So a rise in κ that comes from adding either may not be real.", "atoms_in_the_cell": {"Hf": 8, "La": 24, "O": 60, "Ti": 4}, "density_g_per_cm3": 6.642, "youngs_modulus_gpa": 78.676, "mean_coordination": 6.361, "mean_bond_length_angstrom": 2.337, "formation_energy_ev_per_atom": -3.682, "static_dielectric_constant": 27.504, "refractive_index": 2.082, "tauc_gap_ev": 4.662, "bulk_modulus_gpa": 84.955, "shear_modulus_gpa": 29.234, "electronic_dielectric_constant": 4.196, "hse06_gap_between_levels_at_gamma_ev": 4.612, "failures": [], "structure_from_the_learned_potential": {"cubic_cell_side_angstrom": 11.438, "positions_angstrom": {"Hf": [[6.204, 3.14, 7.344], [0.476, 2.08, 4.493], [10.103, 7.903, 7.416], [2.679, 4.978, 3.3], [8.38, 11.18, 8.624], [0.944, 10.136, 3.386], [9.031, 3.084, 3.06], [0.823, 5.523, 9.402]], "La": [[1.654, 8.008, 5.601], [2.913, 7.805, 1.181], [0.458, 11.206, 7.446], [10.424, 2.15, 10.086], [10.885, 8.928, 10.945], [2.682, 8.405, 8.876], [4.358, 5.97, 6.356], [8.701, 11.118, 4.968], [6.174, 1.905, 10.976], [2.375, 0.156, 10.711], [6.319, 8.536, 10.811], [5.945, 8.703, 3.545], [2.877, 2.437, 8.108], [7.775, 5.502, 5.038], [2.925, 3.205, 0.567], [4.198, 10.848, 6.263], [0.242, 4.887, 6.108], [9.849, 7.776, 3.281], [4.833, 5.298, 9.818], [6.748, 8.446, 7.131], [6.161, 5.716, 1.706], [8.437, 5.523, 9.057], [5.804, 2.399, 3.896], [11.024, 5.107, 1.212]], "O": [[1.839, 9.437, 10.851], [6.739, 10.829, 0.278], [9.944, 2.905, 1.246], [5.859, 4.161, 5.577], [4.571, 0.34, 4.015], [6.77, 10.033, 8.917], [10.618, 9.832, 4.222], [6.071, 7.075, 5.299], [2.239, 4.155, 9.899], [7.984, 10.091, 2.823], [9.665, 5.087, 3.069], [1.536, 2.589, 6.087], [6.643, 3.669, 9.267], [8.216, 1.034, 7.099], [1.032, 1.318, 9.155], [5.063, 1.563, 6.93], [2.267, 5.707, 5.141], [2.996, 10.009, 2.399], [8.138, 1.309, 9.829], [7.598, 7.131, 3.143], [10.355, 7.439, 1.137], [10.628, 4.579, 10.346], [10.802, 5.942, 8.01], [2.803, 10.869, 8.246], [6.412, 10.075, 5.463], [4.058, 6.449, 2.996], [7.385, 1.547, 1.983], [0.274, 10.623, 1.527], [0.801, 1.719, 0.441], [1.911, 10.334, 5.241], [2.134, 6.213, 7.914], [10.277, 10.978, 9.232], [4.133, 7.546, 10.488], [5.953, 6.563, 8.277], [8.051, 2.027, 4.654], [4.468, 4.119, 7.803], [3.853, 3.465, 2.979], [6.959, 6.261, 10.985], [1.598, 0.83, 3.269], [10.341, 1.276, 3.216], [0.512, 8.812, 7.635], [5.349, 8.16, 1.371], [10.474, 2.963, 7.78], [8.128, 3.886, 6.936], [1.172, 8.16, 3.215], [10.203, 3.388, 4.983], [9.572, 0.204, 0.583], [7.216, 4.075, 3.01], [0.986, 7.014, 10.579], [8.442, 6.806, 6.92], [3.862, 8.453, 6.696], [3.872, 1.057, 1.201], [0.943, 3.77, 3.48], [9.043, 9.669, 7.01], [5.108, 3.987, 0.364], [9.39, 7.874, 9.341], [10.867, 7.089, 5.536], [4.002, 1.841, 10.086], [10.648, 0.973, 5.842], [2.012, 5.39, 1.438]], "Ti": [[9.35, 2.459, 6.491], [10.984, 0.903, 1.52], [3.341, 0.296, 2.724], [7.935, 11.331, 1.468]]}}, "structure_relaxed_by_dft": {"cubic_cell_side_angstrom": 11.392, "positions_angstrom": {"Hf": [[6.248, 3.075, 7.308], [0.461, 2.079, 4.458], [10.04, 7.9, 7.405], [2.667, 4.995, 3.301], [8.328, 11.155, 8.591], [0.932, 10.078, 3.365], [8.984, 3.063, 3.02], [0.835, 5.494, 9.372]], "La": [[1.624, 7.974, 5.583], [2.893, 7.786, 1.136], [0.462, 11.192, 7.402], [10.39, 2.125, 10.06], [10.852, 8.938, 10.886], [2.695, 8.36, 8.824], [4.36, 5.916, 6.299], [8.633, 11.088, 4.945], [6.144, 1.884, 10.974], [2.403, 0.149, 10.649], [6.341, 8.458, 10.75], [5.863, 8.667, 3.527], [2.899, 2.417, 8.048], [7.776, 5.479, 5.016], [2.889, 3.187, 0.59], [4.187, 10.808, 6.224], [0.2, 4.877, 6.092], [9.757, 7.786, 3.247], [4.814, 5.24, 9.771], [6.709, 8.423, 7.103], [6.136, 5.687, 1.704], [8.434, 5.473, 9.035], [5.763, 2.388, 3.889], [10.988, 5.123, 1.205]], "O": [[1.852, 9.392, 10.788], [6.686, 10.75, 0.306], [9.905, 2.872, 1.22], [5.877, 4.113, 5.549], [4.571, 0.305, 3.974], [6.714, 10.026, 8.894], [10.572, 9.804, 4.227], [6.071, 7.05, 5.284], [2.252, 4.136, 9.878], [7.969, 10.012, 2.826], [9.61, 5.067, 3.037], [1.534, 2.483, 6.061], [6.661, 3.632, 9.231], [8.074, 1.138, 7.131], [1.053, 1.326, 9.123], [5.043, 1.551, 6.831], [2.22, 5.673, 5.15], [2.99, 9.95, 2.367], [8.114, 1.277, 9.86], [7.537, 7.104, 3.111], [10.292, 7.432, 1.112], [10.579, 4.567, 10.315], [10.754, 5.958, 8.007], [2.815, 10.832, 8.209], [6.403, 10.044, 5.429], [4.058, 6.456, 3.072], [7.363, 1.513, 1.997], [0.267, 10.545, 1.497], [0.82, 1.694, 0.439], [1.905, 10.307, 5.205], [2.127, 6.173, 7.88], [10.236, 10.97, 9.2], [4.122, 7.506, 10.438], [5.849, 6.585, 8.231], [8.025, 2.041, 4.662], [4.502, 4.073, 7.759], [3.827, 3.466, 3.004], [6.969, 6.196, 10.931], [1.578, 0.828, 3.22], [10.281, 1.26, 3.202], [0.5, 8.792, 7.634], [5.329, 8.102, 1.347], [10.445, 2.986, 7.752], [8.127, 3.929, 6.917], [1.16, 8.108, 3.194], [10.164, 3.385, 4.957], [9.539, 0.143, 0.575], [7.18, 4.039, 2.968], [1.0, 6.981, 10.551], [8.396, 6.793, 6.913], [3.843, 8.424, 6.605], [3.903, 1.053, 1.198], [0.935, 3.773, 3.462], [9.001, 9.685, 6.993], [5.073, 3.951, 0.383], [9.293, 7.909, 9.325], [10.77, 7.068, 5.524], [4.022, 1.808, 10.023], [10.552, 0.984, 5.826], [2.032, 5.385, 1.427]], "Ti": [[9.31, 2.463, 6.466], [10.943, 0.881, 1.513], [3.33, 0.283, 2.701], [7.908, 11.249, 1.471]]}}, "run_times": ["melt and quench on the learned potential PET-MAD-S 1.6 (with VASP's single points, to correct its pressure), 6 runs (96 to 99 atoms): 12,575 to 30,314 s each on 4 vCPUs (AMD EPYC).", "r²SCAN+rVV10 relaxation in VASP, 6 runs (96 to 99 atoms): 615 to 9,374 s each on 16 vCPUs (AMD EPYC).", "r²SCAN response to a field in VASP, 4 runs (96 to 99 atoms): 2,366 to 2,848 s each on 16 vCPUs (AMD EPYC).", "r²SCAN+rVV10 force constants in VASP, 4 runs (96 to 99 atoms): 557 to 1,408 s each on 16 vCPUs (AMD EPYC).", "r²SCAN+rVV10 elastic constants in VASP, 6 runs (96 to 99 atoms): 1,670 to 3,568 s each on 16 vCPUs (AMD EPYC, Intel Xeon).", "HSE06 levels in VASP, 4 runs (96 to 99 atoms): 329 to 550 s each on 16 vCPUs (AMD EPYC, Intel Xeon).", "r²SCAN optical spectrum in VASP, 4 runs (96 to 99 atoms): 922 to 1,952 s each on 16 vCPUs (AMD EPYC)."]}